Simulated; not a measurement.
{"formula": "Ra2MnThO6", "space_group": "Fm-3m", "property": "magnetocrystalline anisotropy and orbital moments", "method": {"name": "r²SCAN with spin–orbit coupling, in the projected form, by second variation", "program": "dft", "known_error": "On insulators with first-row d³ or high-spin d⁵ ions in our tests, it missed the measured anisotropy by up to 0.35 meV per magnetic atom. On eight of those in the DFT code, second variation missed by up to 0.13 meV, which was half of that crystal's measured value, and gave the wrong sign for one with a tiny anisotropy. r²SCAN has no unique form for spins that can tilt. On 60 random magnets with small cells, in the DFT code but with older PAW data and coarser k-meshes, the spin–orbit part in its multicollinear form, which we trust less, differed from the projected form's by a median of 21%, and had the other sign for 6. In the projected form, second variation came within 10% of self-consistent runs for 56 of the 58 of those that had both."}, "notes": ["In the calculated order, spins are opposed in half of the Mn–Mn pairs at 6.00 Å and in all at 8.48 Å. The real crystal's pattern can be another.", "Spin–orbit coupling is added to the collinear state by second variation. In r²SCAN the spin moments within atomic spheres are Mn ±2.60 μB. This calculation leaves out the U, so its moments and gap differ from the ground state's. Without spin–orbit coupling, and on a rough k-mesh, the gap is about 2.9 eV.", "With so heavy an element, second variation can be a third off a self-consistent result.", "The anisotropy is for 0 K, and includes the dipolar energy. We haven't tested the orbital moments against measurements.", "The remaining notes are on the crystal's structure and ground state.", "Nearly all the compounds of Ra from which the hull is built are copies of like elements' compounds, so a missing competing phase is likelier than usual.", "In our tests on oxides, the gap in r²SCAN with a U missed measured ones by 0.5 eV on average, and was about as often too wide as too narrow.", "With spin–orbit coupling a gap in r²SCAN+U is usually too narrow, so it needn't be nearer the real one than the gap without.", "r²SCAN+U can choose the wrong magnetic order, or give one to a crystal that really has none."], "caution": "Some of these results are doubtful; see the notes after them.", "values": {"anisotropy_constant_MJ_per_m3": -0.048, "anisotropy_energy_meV_per_magnetic_atom": -0.046, "easy_plane_at_right_angles_to": "[1 1 −1]", "direction_is_clear_of_the_known_error": false, "orbital_moments_μB": {"spins along [1 1 −1]": {"Mn": -0.032}, "spins along [1 −1 0]": {"Mn": -0.032}}}, "structure": {"cell": {"a": 8.485}, "sites": [["Ra", "8c", 0.25, 0.25, 0.25], ["Mn", "4a", 0, 0, 0], ["Th", "4b", 0.5, 0.5, 0.5], ["O", "24e", 0.2297, 0, 0]], "relaxed_in": "r²SCAN+U (U = 1.7 eV on Mn)", "starting_structure": "a guess, made by putting other elements into another crystal's structure, with its cell estimated from like compounds, by learned potentials and a fit to DFT's volumes"}, "ground_state": {"method": "r²SCAN+U", "program": "dft", "energy_above_hull_meV_per_atom": 40, "magnetic_order": "antiferromagnetic"}, "notes_on_the_results": {"notes": ["The spins come out lying in the plane at right angles to [1 1 −1]. Along [1 1 −1] they cost 0.046 meV per magnetic atom more, so K = −0.048 MJ/m³. K is less than semilocal functionals usually miss by in an insulator, so which direction is easier isn't settled. The order has less symmetry than the crystal, and this is for the domain whose spins are reversed by the shortest step along [110] and kept by that along [011].", "In meV per magnetic atom, the energy along [1 −1 0] less that along [1 1 −1] is made of −0.0283 from spin–orbit coupling in second variation and −0.0173 from the dipolar fields between the atoms (without a sample's shape). Half the change in each element's spin–orbit energy is Ra −0.0257, Mn +0.0069, Th −0.0078, O +0.0000. That splits what two elements cause together equally between them, and would add up to the first part if second order were exact.", "Orbital moments are means over a site's atoms, projected on orthogonalised (Löwdin) atomic orbitals, in second variation, and positive where parallel to the atom's spin.", "The dipolar part is summed over the spin density of the run without spin–orbit coupling. It leaves out each atom's field on itself, taking an atom to be all the points that lie nearest to it.", "In its projected form, r²SCAN sees the spin density only along the direction that is being tested, so a tilt of the spins away from that direction has no exchange field.", "The finest k-mesh has 256 points, with a smearing of 0.05 eV. The directions are compared by their free energies at that smearing. The PAW data and the cutoff, of 594 eV, are the defaults of the DFT code."]}, "run_times": {"this_property": ["r²SCAN single point (20 atoms, 32 k-points, spin-polarised): 36 s on 4 vCPUs (Intel Xeon).", "NumPy and SciPy, dipolar sum over the spin density: 30 s on 4 vCPUs (Intel Xeon).", "r²SCAN single point with force-theorem magnetic anisotropy, continued from the converged state, 2 runs (20 atoms, 32 k-points, spin-polarised): 92 s and 4.0 min (256-point k-mesh for the non-self-consistent bands) on 4 vCPUs (Intel Xeon).", "Together these used 27 vCPU-minutes."]}}